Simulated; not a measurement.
{"material": "amorphous SiO₂/largely crystalline HfO₂ with an oxide layer of 75% Ba and 25% Rb", "family": "dipole layers between amorphous silica and largely crystalline hafnia", "design": {"dopant": "Ba", "codopant": "Rb", "share": 25}, "added_cations_1e14_per_cm2": {"Ba": 5.44, "Rb": 1.81}, "method": "Learned potentials made this structure. NEP89 quenched the two films, and PET-MAD relaxed them, and then, with every mass set to 25 u, melted the middle of the stack at 5000 K, held it at 3200 K for 4.5 ps, cooled it to 1400 K in 9 ps and then to 100 K, and relaxed it. r²SCAN at 500 eV (PAW, Γ point, dipole correction) then relaxed it for up to 12 steps, towards 0.12 eV/Å. Atoms tagged 0 stayed where the potentials put them, and those tagged 2 moved as one body. The undoped stacks' and crystalline oxides' values were calculated beforehand in the DFT code, with the same PAW files. A threshold shift is the vacuum step of a blank, which is the same stack with a layer of HfO₂, less this stack's.", "check_against_measurements": "This method missed its check: for six elements, differences between mean shifts were 0.32 V off, where 0.25 was allowed and predicting no change gives 0.44. That supports a large change's direction, and not its size. The other quantities are unchecked. No measured shift was compared for Ba. No measured shift was compared for Rb.", "limits": "There is no silicon channel, gate metal or fixed charge, and the layer was put at the interface by hand. The potentials have no explicit long-range electrostatics. PET-MAD's energies favour large dipoles more than r²SCAN's do, so it probably exaggerates differences between layers. The slab's free faces can set its gap. The melt's height is fixed by an assumed volume for each oxide, which the added thickness mostly repeats.", "note": "This is one small glass. Its step scatters from glass to glass by 0.6 to 1.2 V, depending on the layer, so only the mean of many is a prediction. A state's shares are as the DFT code divides it among the atoms, and another division would give other shares.", "zero_of_the_shifts": "The blank only adds HfO₂ to HfO₂, which should shift nothing, yet its vacuum step lies 0.26 ± 0.05 V from that of the stack with no layer, for an unknown cause. So the zero of these shifts is unsure by about that much, and those from the blank were mostly more negative than the measured ones.", "threshold_shift_of_all_cells_V": {"mean": -1.419, "standard_error": 0.091, "cells": 123, "mean_from_the_stack_with_no_layer": -1.155}, "r2SCAN": {"vacuum_step_hafnia_less_silica_eV": -1.772, "slab_gap_eV": 3.146, "highest_filled_state_shares": {"Si": 0.0, "O": 0.88, "Hf": 0.0, "Ba": 0.11, "Rb": 0.0}, "lowest_empty_state_shares": {"Si": 0.0, "O": 0.41, "Hf": 0.59, "Ba": 0.0, "Rb": 0.0}, "threshold_shift_V": 0.167, "largest_force_left_eV_per_angstrom": 0.059, "dopants": {"Ba": {"effective_coordination_number": 4.89, "oxygen_bond_angstrom": 2.665, "share_of_its_oxygens_on_Si": 0.42, "share_of_its_oxygens_on_Hf": 0.53}, "Rb": {"effective_coordination_number": 5.19, "oxygen_bond_angstrom": 2.924, "share_of_its_oxygens_on_Si": 0.9, "share_of_its_oxygens_on_Hf": 0.1}}, "Si_O_Si_bridges": 45, "oxygens_on_one_Si": 6, "O_O_bonds": 0}, "structure_from_the_learned_potentials": {"cell_angstrom": [10.5, 10.5, 30.0], "elements": "Si Si O O Si O O Si O Si Si Si O O O O Si Si O O O O Si O O O O O Si O Si O O O O O Si O Si O Si O O O O O O O O O Si O Si Si Si Si O Si O O O O O Si Si O O O O O O Si O Hf O Hf O O O O O O O O O Hf O Hf Hf O O O O O O Hf Hf O Hf Hf O O O O O O Hf Hf O Hf Hf Hf O O Hf O Hf O O Hf O Hf O O Hf Hf O Hf O O O O O O Hf O O O O Hf O Hf O O Ba Rb Ba O O Rb O Ba Ba O O O O Ba Ba", "tags": "011000010001101000101101010110100101011010111000000101110001111011010101222121111121211212211212111121122221112122212222222212112221112211221111111111111111111", "positions_angstrom": [[4.136, 7.156, 6.47], [7.544, 10.287, 12.313], [7.684, 2.571, 10.983], [8.192, 3.64, 8.789], [0.783, 10.255, 6.122], [3.46, 0.611, 9.154], [5.888, 6.121, 8.689], [4.703, 6.013, 11.701], [10.328, 5.417, 8.067], [1.398, 2.364, 6.616], [1.23, 7.497, 6.041], [7.642, 5.865, 11.753], [8.494, 9.708, 11.105], [1.045, 3.868, 6.192], [2.575, 2.78, 10.179], [9.166, 0.664, 8.987], [3.33, 0.616, 7.547], [4.938, 7.411, 9.086], [6.16, 5.265, 11.579], [4.761, 0.127, 7.008], [6.514, 2.69, 13.207], [8.201, 5.861, 13.27], [5.347, 4.935, 7.667], [3.008, 0.735, 11.898], [4.253, 4.158, 8.576], [6.967, 9.247, 13.345], [7.31, 9.97, 7.223], [1.01, 6.42, 10.236], [8.894, 8.177, 10.75], [4.71, 5.647, 6.351], [8.72, 3.538, 10.274], [0.608, 2.029, 7.997], [0.932, 1.259, 5.487], [1.043, 0.628, 10.195], [3.703, 7.352, 8.029], [3.646, 4.924, 11.098], [5.804, 9.42, 7.292], [5.076, 2.783, 10.786], [9.559, 5.078, 13.785], [8.168, 1.87, 6.842], [10.479, 1.519, 9.383], [9.794, 10.191, 6.719], [8.476, 0.926, 13.089], [6.242, 0.576, 11.651], [2.006, 7.638, 12.485], [0.265, 6.257, 5.598], [1.03, 7.616, 7.671], [5.348, 8.243, 6.224], [2.071, 10.156, 7.141], [5.714, 8.797, 8.795], [7.937, 3.423, 7.215], [10.149, 2.8, 10.32], [8.584, 0.428, 7.466], [2.598, 1.147, 10.441], [3.909, 3.679, 10.094], [0.828, 6.812, 11.862], [6.418, 3.913, 7.038], [10.377, 4.962, 6.505], [2.784, 7.264, 5.614], [4.598, 7.305, 10.66], [9.997, 7.79, 11.864], [8.736, 5.0, 10.914], [9.167, 3.453, 13.609], [0.256, 6.779, 8.836], [6.287, 2.206, 11.652], [7.56, 7.314, 11.049], [2.973, 2.084, 6.917], [9.503, 7.784, 9.289], [0.846, 8.879, 5.271], [9.936, 5.328, 15.308], [8.918, 4.305, 6.26], [7.998, 2.311, 13.885], [3.588, 0.292, 24.665], [10.208, 7.289, 23.201], [6.074, 2.04, 22.901], [9.216, 5.474, 20.276], [6.072, 5.539, 22.908], [0.632, 5.38, 19.223], [9.183, 2.024, 19.485], [10.423, 3.908, 21.136], [4.451, 9.481, 15.407], [3.756, 9.22, 19.721], [0.823, 9.038, 22.909], [7.634, 6.874, 20.389], [0.82, 5.54, 22.914], [7.345, 7.102, 18.096], [10.392, 0.194, 21.107], [2.295, 2.04, 24.293], [4.133, 2.092, 20.325], [8.837, 3.788, 24.67], [8.797, 2.045, 22.706], [10.133, 7.222, 21.085], [8.67, 5.54, 18.331], [3.55, 2.047, 22.709], [4.975, 0.357, 21.175], [10.208, 3.79, 23.198], [2.506, 3.798, 18.123], [0.737, 9.074, 19.341], [0.653, 2.059, 20.209], [7.658, 1.909, 20.638], [6.073, 9.039, 22.906], [6.964, 7.272, 16.25], [2.325, 3.349, 20.485], [3.549, 9.038, 22.712], [3.586, 3.789, 24.668], [8.795, 5.538, 22.713], [2.294, 5.538, 24.298], [2.038, 9.346, 20.769], [3.787, 2.319, 18.347], [5.845, 9.195, 20.493], [2.294, 9.038, 24.296], [9.376, 8.986, 20.233], [8.837, 0.292, 24.66], [8.835, 7.289, 24.671], [7.543, 9.038, 24.294], [5.651, 5.928, 18.694], [10.211, 0.29, 23.193], [6.395, 3.788, 24.719], [3.545, 5.538, 22.711], [7.545, 2.04, 24.29], [3.585, 7.288, 24.666], [4.961, 0.29, 23.195], [6.398, 0.291, 24.719], [1.145, 3.788, 24.725], [1.846, 5.344, 20.788], [7.543, 5.538, 24.296], [4.941, 3.843, 21.131], [6.106, 5.418, 20.565], [1.148, 0.29, 24.719], [1.145, 7.291, 24.729], [6.395, 7.29, 24.722], [7.66, 4.113, 20.636], [2.35, 0.827, 20.374], [0.962, 2.476, 18.264], [4.957, 3.789, 23.194], [8.797, 9.036, 22.711], [2.584, 4.576, 16.395], [5.865, 8.541, 18.632], [0.823, 2.041, 22.906], [4.958, 7.287, 23.195], [2.425, 7.28, 20.668], [3.919, 7.241, 19.095], [5.154, 7.276, 21.078], [3.27, 5.313, 19.318], [4.58, 6.575, 15.635], [0.569, 10.159, 12.852], [9.235, 3.333, 17.054], [0.328, 5.485, 12.775], [4.472, 6.449, 13.185], [2.459, 3.728, 13.516], [6.084, 1.987, 19.588], [6.871, 9.837, 15.798], [0.445, 6.905, 17.132], [8.795, 8.498, 18.404], [2.98, 7.636, 17.468], [7.851, 1.984, 15.434], [7.628, 10.206, 20.516], [4.257, 9.181, 12.818], [3.191, 10.296, 17.272]]}, "structure_after_r2SCAN": {"cell_angstrom": [10.5, 10.5, 30.0], "elements": "Si Si O O Si O O Si O Si Si Si O O O O Si Si O O O O Si O O O O O Si O Si O O O O O Si O Si O Si O O O O O O O O O Si O Si Si Si Si O Si O O O O O Si Si O O O O O O Si O Hf O Hf O O O O O O O O O Hf O Hf Hf O O O O O O Hf Hf O Hf Hf O O O O O O Hf Hf O Hf Hf Hf O O Hf O Hf O O Hf O Hf O O Hf Hf O Hf O O O O O O Hf O O O O Hf O Hf O O Ba Rb Ba O O Rb O Ba Ba O O O O Ba Ba", "tags": "011000010001101000101101010110100101011010111000000101110001111011010101222121111121211212211212111121122221112122212222222212112221112211221111111111111111111", "positions_angstrom": [[4.136, 7.156, 6.47], [7.468, 10.206, 12.271], [7.649, 2.495, 10.94], [8.192, 3.64, 8.789], [0.783, 10.255, 6.122], [3.46, 0.611, 9.154], [5.888, 6.121, 8.689], [4.679, 5.99, 11.692], [10.328, 5.417, 8.067], [1.398, 2.364, 6.616], [1.23, 7.497, 6.041], [7.618, 5.812, 11.765], [8.429, 9.654, 11.063], [1.045, 3.868, 6.192], [2.55, 2.772, 10.155], [9.166, 0.664, 8.987], [3.33, 0.616, 7.547], [4.938, 7.411, 9.086], [6.128, 5.229, 11.604], [4.761, 0.127, 7.008], [6.489, 2.632, 13.181], [8.189, 5.788, 13.283], [5.347, 4.935, 7.667], [2.991, 0.734, 11.894], [4.253, 4.158, 8.576], [6.891, 9.146, 13.28], [7.31, 9.97, 7.223], [1.018, 6.439, 10.233], [8.853, 8.127, 10.73], [4.71, 5.647, 6.351], [8.697, 3.485, 10.276], [0.608, 2.029, 7.997], [0.932, 1.259, 5.487], [1.045, 0.604, 10.171], [3.703, 7.352, 8.029], [3.622, 4.912, 11.081], [5.804, 9.42, 7.292], [5.045, 2.758, 10.774], [9.556, 4.96, 13.713], [8.168, 1.87, 6.842], [10.482, 1.51, 9.376], [9.794, 10.191, 6.719], [8.403, 0.825, 13.074], [6.182, 0.528, 11.624], [1.926, 7.611, 12.556], [0.265, 6.257, 5.598], [1.03, 7.616, 7.671], [5.348, 8.243, 6.224], [2.071, 10.156, 7.141], [5.714, 8.797, 8.795], [7.937, 3.423, 7.215], [10.134, 2.767, 10.335], [8.584, 0.428, 7.466], [2.59, 1.144, 10.432], [3.887, 3.666, 10.082], [0.787, 6.787, 11.856], [6.418, 3.913, 7.038], [10.377, 4.962, 6.505], [2.784, 7.264, 5.614], [4.591, 7.291, 10.661], [9.951, 7.754, 11.853], [8.7, 4.939, 10.931], [9.145, 3.354, 13.456], [0.256, 6.779, 8.836], [6.252, 2.155, 11.622], [7.535, 7.248, 11.039], [2.973, 2.084, 6.917], [9.481, 7.75, 9.276], [0.846, 8.879, 5.271], [10.009, 5.105, 15.229], [8.918, 4.305, 6.26], [7.983, 2.246, 13.83], [3.862, 0.223, 24.587], [10.481, 7.22, 23.124], [6.348, 1.971, 22.823], [9.495, 5.395, 20.174], [6.345, 5.47, 22.831], [0.979, 5.272, 19.129], [9.42, 1.914, 19.456], [10.673, 3.848, 21.059], [4.532, 9.398, 15.409], [4.027, 9.178, 19.65], [1.096, 8.969, 22.831], [7.92, 6.776, 20.298], [1.094, 5.472, 22.837], [7.636, 7.063, 18.009], [10.694, 0.106, 21.042], [2.568, 1.972, 24.215], [4.383, 2.042, 20.215], [9.11, 3.72, 24.592], [9.071, 1.976, 22.628], [10.43, 7.137, 20.994], [8.982, 5.501, 18.229], [3.824, 1.978, 22.631], [5.266, 0.322, 21.098], [10.481, 3.721, 23.12], [2.669, 3.812, 18.125], [1.026, 9.02, 19.256], [0.904, 1.99, 20.161], [7.868, 1.842, 20.57], [6.346, 8.97, 22.828], [7.25, 7.274, 16.172], [2.579, 3.296, 20.433], [3.822, 8.969, 22.635], [3.859, 3.72, 24.59], [9.068, 5.47, 22.635], [2.567, 5.47, 24.22], [2.301, 9.289, 20.71], [3.986, 2.333, 18.267], [6.108, 9.15, 20.414], [2.567, 8.969, 24.219], [9.661, 8.919, 20.142], [9.11, 0.223, 24.582], [9.108, 7.221, 24.594], [7.816, 8.969, 24.216], [5.948, 5.873, 18.581], [10.484, 0.221, 23.115], [6.669, 3.719, 24.641], [3.819, 5.47, 22.634], [7.818, 1.972, 24.212], [3.859, 7.22, 24.588], [5.234, 0.221, 23.117], [6.671, 0.223, 24.641], [1.419, 3.719, 24.647], [2.132, 5.315, 20.756], [7.816, 5.469, 24.218], [5.238, 3.753, 21.056], [6.361, 5.35, 20.459], [1.421, 0.222, 24.642], [1.418, 7.223, 24.651], [6.668, 7.221, 24.644], [7.926, 4.049, 20.515], [2.624, 0.77, 20.266], [1.181, 2.416, 18.227], [5.23, 3.72, 23.116], [9.07, 8.967, 22.633], [2.619, 4.662, 16.422], [6.134, 8.469, 18.565], [1.096, 1.972, 22.828], [5.231, 7.218, 23.118], [2.703, 7.244, 20.61], [4.199, 7.197, 19.03], [5.44, 7.216, 20.999], [3.606, 5.256, 19.334], [4.86, 6.562, 15.603], [0.502, 10.166, 12.748], [9.341, 3.197, 17.048], [0.291, 5.424, 12.695], [4.407, 6.406, 13.178], [2.512, 3.93, 13.612], [6.347, 1.905, 19.442], [6.943, 9.83, 15.742], [0.76, 6.698, 16.926], [9.059, 8.476, 18.331], [3.231, 7.562, 17.429], [7.893, 1.954, 15.388], [7.904, 10.131, 20.443], [4.195, 9.15, 12.828], [3.251, 10.254, 17.291]]}, "run_times": ["melt and quench of 2 cells with the learned potential PET-MAD, 64 runs (159 atoms): 1,761 to 6,635 s each on 4 vCPUs (AMD EPYC, Intel Xeon).", "r²SCAN relaxation, 123 runs (159 atoms): 126 to 4,817 s each on 16 vCPUs (AMD EPYC, Intel Xeon).", "HSE06 single point, 4 runs (159 atoms): 655 to 1,001 s each on 16 vCPUs (Intel Xeon)."]}